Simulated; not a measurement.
{"formula": "Ba5VN5", "space_group": "C2/m", "property": "relaxed structure and formation energy", "method": {"name": "r²SCAN+rVV10", "program": "dft", "known_error": "On compounds with a large volume per atom in our tests, it missed measured formation enthalpies by 0.06 eV per atom and volumes by 1.7% on average. Its competing phases and elements may have used any of our builds. Put on one zero, their energies agreed within 0.13 meV per atom in nine of ten, but about one magnetic run in fifty ended in another state."}, "notes": ["A learned potential took the relaxation's first steps, and DFT finished it. No distortion of lower symmetry was looked for, except any that an order of spins or orbitals brings, so the crystal may be unstable against one.", "The hull is built from a list of measured and predicted phases of these elements, in the same method. Most of those were relaxed by a learned potential and then loosely by DFT, which in a few left the potential's cell as it was.", "In our tests the cohesive energies of 22 transition metals missed by 0.4 eV per atom on average, and a compound carries its elements' errors in proportion.", "A label such as Ba1 counts that element's sites, in the structure's order.", "The formation energy is relative to bcc Ba, bcc V and N₂ molecules.", "Our list of phases has no other structure of this formula, so none was compared."], "caution": "Some of these results are doubtful; see the notes after them.", "structure": {"cell": {"a": 10.561, "b": 11.84, "c": 9.427, "beta": 111.7}, "sites": [["Ba", "4i", 0.0822, 0, 0.1937], ["Ba", "4i", 0.3372, 0, 0.0014], ["Ba", "4i", 0.3948, 0, 0.6244], ["Ba", "8j", 0.1711, 0.2641, 0.7611], ["V", "4g", 0, 0.2415, 0], ["N", "4i", 0.3529, 0, 0.3144], ["N", "8j", 0.0646, 0.3292, 0.1691], ["N", "8j", 0.1336, 0.1484, 0.9916]], "relaxed_in": "r²SCAN+rVV10", "before_relaxation": {"source": "a guess, made by putting other elements into another crystal's structure, and relaxing or resizing it with learned potentials", "space_group": "C2/m", "cell": {"a": 10.692, "b": 11.923, "c": 9.533, "beta": 110.91}, "sites": [["Ba", "4i", 0.0826, 0, 0.19], ["Ba", "4i", 0.3366, 0, 0.0013], ["Ba", "4i", 0.4019, 0, 0.6263], ["Ba", "8j", 0.1752, 0.267, 0.7674], ["V", "4g", 0, 0.2431, 0], ["N", "4i", 0.3478, 0, 0.3144], ["N", "8j", 0.0634, 0.331, 0.166], ["N", "8j", 0.1328, 0.1503, 0.9904]]}}, "values": {"formation_energy_eV_per_atom": -1.031, "energy_above_hull_meV_per_atom": 22, "cohesive_energy_eV_per_atom": 4.67, "band_gap_eV": 0.0, "states_at_fermi_level_per_eV_per_atom": 0.1, "unenhanced_sommerfeld_coefficient_mJ_per_K2_per_mol_of_atoms": 0.23, "density_g_per_cm3": 4.9, "volume_Å3_per_atom": 24.89, "magnetic_order": "ferrimagnetic", "kind_of_order_is_decided_in_this_method": false, "net_moment_μB_per_formula_unit": 0.0, "dimensions_of_bonding": 3, "is_polar": false, "nearest_neighbours_Å": {"V–N": 1.81, "Ba–N": 2.51}, "neighbours": {"Ba1 and Ba4": "5 N at 2.66 to 2.90 Å", "Ba2": "7 N at 2.75 to 3.09 Å", "Ba3": "4 N (1 at 2.51, 2 at 2.73 and 1 at 2.79 Å) [BaN₄, with angles of 88, 89, 96 and 132°]", "V": "4 N (2 at 1.81 and 2 at 1.82 Å) [VN₄ tetrahedron]", "N1": "6 Ba at 2.51 to 2.89 Å", "N2 and N3": "1 V at 1.81 to 1.82 Å and 5 Ba at 2.68 to 3.09 Å"}, "shortest_distances_of_other_pairs_Å": {"Ba–V": 3.33, "Ba–Ba": 3.42}, "lowest_mixture_of_other_formulas": [{"formula": "Ba2VN3", "space_group": "Cmce", "share_of_atoms": 0.545, "formation_energy_eV_per_atom": -1.363, "structure_is_from": "the Materials Project"}, {"formula": "Ba12N7", "space_group": "P2/m", "share_of_atoms": 0.406, "formation_energy_eV_per_atom": -0.672, "structure_is_from": "our own calculations"}, {"formula": "BaN2", "space_group": "C2/c", "share_of_atoms": 0.048, "formation_energy_eV_per_atom": -0.758, "structure_is_from": "the Materials Project"}], "energy_above_that_mixture_meV_per_atom": 22}, "notes_on_the_results": {"notes": ["The states at the Fermi level are averaged over about 0.1 eV. Its bands overlap so little that this average may be what gives it most of them, so they and the Sommerfeld coefficient are only rough.", "Through its 4 to 7 N, each Ba shares faces with 1 to 5 Ba, edges with 3 to 4 Ba and 0 to 2 V, and corners with 5 to 10 Ba and 0 to 2 V. Through its 4 N, V shares edges with 8 Ba, and corners with 4 Ba.", "The relaxed crystal is itself among the listed phases, one built by analogy with a form of Ba₅CrN₅.", "The magnetic order is undecided, since the lowest states are too close to rank with confidence. DFT often gives a metal weak moments that the real one lacks, so this one's may not be real.", "Any gap is under 0.05 eV, as the valence and conduction bands touch or nearly do.", "Its bands, in r²SCAN+rVV10, touch or overlap only slightly, and that functional can close a real gap."]}, "run_times": {"relaxation_and_ground_state": ["The learned potential PET-OMat, first guess at the structure, which DFT may not use (22 atoms): 13 s on 4 vCPUs (Intel Xeon).", "r²SCAN+rVV10 single point, 18 runs: from 12 s (22 atoms, 18 k-points, spin-polarised) to 3.8 min (44 atoms, 48 k-points, spin-polarised, light settings) on 16 vCPUs (AMD EPYC), summing to 27 min.", "r²SCAN+rVV10 relaxation (22 atoms, 96 k-points, spin-polarised, 6 steps): 67 s on 16 vCPUs (AMD EPYC).", "r²SCAN+rVV10 single point, 3 runs (spin-polarised, light settings): from 88 s (22 atoms, 84 k-points) to 2.0 min (44 atoms, 42 k-points) on 16 vCPUs (AMD EPYC), summing to 5.0 min.", "r²SCAN+rVV10 single point with band energies, 5 runs (22 atoms, 240 k-points, spin-polarised): from 66 s (bands at 20 k-points) to 4.2 min (bands at 134 k-points) on 16 vCPUs (AMD EPYC), summing to 9.5 min.", "Together these used 11 vCPU-hours."]}}